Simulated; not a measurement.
{"formula": "C12H16I3KMnO15", "space_group": "P1", "property": "magnetocrystalline anisotropy and orbital moments", "method": {"name": "r²SCAN with spin–orbit coupling, in the projected form, by second variation", "program": "dft", "known_error": "On insulators with first-row d³ or high-spin d⁵ ions in our tests, it missed the measured anisotropy by up to 0.35 meV per magnetic atom. On eight of those in the DFT code, second variation missed by up to 0.13 meV, which was half of that crystal's measured value, and gave the wrong sign for one with a tiny anisotropy. r²SCAN has no unique form for spins that can tilt. On 60 random magnets with small cells, in the DFT code but with older PAW data and coarser k-meshes, the spin–orbit part in its multicollinear form, which we trust less, differed from the projected form's by a median of 21%, and had the other sign for 6. In the projected form, second variation came within 10% of self-consistent runs for 56 of the 58 of those that had both."}, "notes": ["These values belong to the calculated collinear order, which may well not be the real one, and another order would have others.", "The anisotropy is for 0 K, and includes the dipolar energy.", "The remaining notes are on the crystal's structure and ground state.", "In our tests on oxides of divalent Mn or Ni, the gap in r²SCAN with a U was mostly too narrow, by up to 1.8 eV.", "With spin–orbit coupling a gap in r²SCAN+U+rVV10 is usually too narrow, so it needn't be nearer the real one than the gap without.", "r²SCAN+U+rVV10 can choose the wrong magnetic order, or give one to a crystal that really has none."], "caution": "Some of these results are doubtful; see the notes after them.", "structure": {"cell": {"a": 5.752, "b": 9.037, "c": 10.891, "alpha": 92.43, "beta": 92.36, "gamma": 97.21}, "sites": [["K", "1a", -0.0027, 0.0049, -0.003], ["Mn", "1a", 0.6181, 0.0968, 0.7326], ["H", "1a", 0.0656, 0.0039, 0.6996], ["H", "1a", 0.0844, 0.6407, 0.9173], ["H", "1a", 0.1377, 0.6528, 0.7157], ["H", "1a", 0.1423, 0.0216, 0.2883], ["H", "1a", 0.1585, 0.2713, 0.3025], ["H", "1a", 0.2701, 0.3443, 0.0066], ["H", "1a", 0.3975, 0.3648, 0.8149], ["H", "1a", 0.4405, 0.4218, 0.1883], ["H", "1a", 0.4835, 0.9571, 0.9577], ["H", "1a", 0.5043, -0.0106, 0.3936], ["H", "1a", 0.523, 0.3284, 0.4207], ["H", "1a", 0.463, 0.1324, 0.9658], ["H", "1a", 0.7054, 0.4957, 0.9132], ["H", "1a", 0.8357, 0.0858, 0.5025], ["H", "1a", 0.8011, 0.491, 0.6389], ["H", "1a", 0.9078, 0.7943, 0.5909], ["C", "1a", 0.2671, 0.0739, 0.5169], ["C", "1a", 0.303, 0.2167, 0.2678], ["C", "1a", 0.4292, 0.3013, 0.1663], ["C", "1a", 0.4975, 0.0923, 0.4499], ["C", "1a", 0.5049, 0.223, 0.3657], ["C", "1a", 0.6127, 0.7616, 0.7022], ["C", "1a", 0.6755, 0.2579, 0.1806], ["C", "1a", 0.738, 0.4366, 0.8268], ["C", "1a", 0.7788, 0.5484, 0.7274], ["C", "1a", 0.8719, 0.8036, 0.6893], ["C", "1a", 0.9555, 0.3576, 0.8464], ["C", "1a", 0.9758, 0.6788, 0.7549], ["O", "1a", 0.0091, 0.7207, 0.8812], ["O", "1a", 0.0809, 0.0391, 0.4531], ["O", "1a", 0.1417, 0.4362, 0.8874], ["O", "1a", 0.2263, 0.0696, 0.2213], ["O", "1a", 0.2799, 0.0951, 0.6325], ["O", "1a", 0.3373, 0.2629, 0.0467], ["O", "1a", 0.4676, 0.8482, 0.7046], ["O", "1a", 0.484, 0.0465, 0.9104], ["O", "1a", 0.5437, 0.3293, 0.7896], ["O", "1a", 0.5605, 0.6168, 0.7147], ["O", "1a", 0.6896, 0.1159, 0.5377], ["O", "1a", 0.7177, 0.2216, 0.2966], ["O", "1a", 0.8155, 0.2512, 0.1017], ["O", "1a", 0.9282, 0.9493, 0.7392], ["O", "1a", 0.9373, 0.2208, 0.8185], ["I", "1a", 0.2183, 0.5984, 0.4385], ["I", "1a", 0.498, 0.7347, 0.0816], ["I", "1a", 0.8716, 0.6737, 0.2626]], "relaxed_in": "r²SCAN+U+rVV10 (U = 1.7 eV on Mn)", "starting_structure": "a measured one from the Crystallography Open Database"}, "values": {"anisotropy_constant_MJ_per_m3": 0.0033, "anisotropy_energy_meV_per_magnetic_atom": 0.012, "easy_axis": "[1 −0.02 −0.22]", "hard_axis": "[0.06 1 −0.20]", "direction_is_clear_of_the_known_error": false, "spin_magnetisation_T": 0.1}, "ground_state": {"method": "r²SCAN+U+rVV10", "program": "dft", "energy_above_hull_meV_per_atom": 160, "magnetic_order": "ferromagnetic", "kind_of_order_is_decided_in_this_method": false}, "notes_on_the_results": {"notes": ["Spin–orbit coupling is added to the collinear state by second variation. In r²SCAN the spin moments within atomic spheres are Mn 4.26 μB. This calculation leaves out the U, so its moments and gap differ from the ground state's. Without spin–orbit coupling, and on a rough k-mesh, the gap is about 2.0 eV.", "The easiest direction comes out as [1 −0.02 −0.22]. Spins along [0.94 0.39 1] cost 0.0117 meV per magnetic atom more, and along [0.06 1 −0.20], the hardest, 0.0210. The barrier between the first two is K = 0.0033 MJ/m³. K is less than semilocal functionals usually miss by in an insulator, so which direction is easier isn't settled.", "In meV per magnetic atom, the energy along [0.94 0.39 1] less that along [1 −0.02 −0.22] is made of −0.0004 from spin–orbit coupling in second variation and +0.0121 from the dipolar fields between the atoms (without a sample's shape). Half the change in each element's spin–orbit energy is K +0.0000, Mn −0.0021, H +0.0000, C −0.0002, O +0.0009, I +0.0005. That splits what two elements cause together equally between them, and would add up to the first part if second order were exact. Here the shares add up to −0.0009, which is far from it, so they are at best a rough guide to which element causes the anisotropy.", "Orbital moments projected on orthogonalised (Löwdin) atomic orbitals are all under 0.002 μB.", "The anisotropy field 2|K|/M would be 0.081 T and the hardness 0.62, but no field, magnetic hardness or energy product is given as a value, since K's sign isn't settled.", "The dipolar part is summed over the spin density of the run without spin–orbit coupling. It leaves out each atom's field on itself, taking an atom to be all the points that lie nearest to it. With touching spheres as the atoms, it would be +0.0174 meV per magnetic atom, in place of +0.0121.", "In its projected form, r²SCAN sees the spin density only along the direction that is being tested, so a tilt of the spins away from that direction has no exchange field.", "The finest k-mesh has 160 points, with a smearing of 0.05 eV. The directions are compared by their free energies at that smearing. The PAW data and the cutoff, of 594 eV, are the defaults of the DFT code.", "The remaining notes are on the crystal's structure and ground state.", "The magnetic order is undecided, since the lowest states are too close to rank with confidence."]}, "run_times": {"this_property": ["r²SCAN single point (48 atoms, 20 k-points, spin-polarised): 86 s on 8 vCPUs (Intel Xeon).", "NumPy and SciPy, dipolar sum over the spin density: 75 s on 8 vCPUs (Intel Xeon).", "r²SCAN single point with force-theorem magnetic anisotropy, continued from the converged state, 2 runs (48 atoms, 20 k-points, spin-polarised): 4.0 min and 14 min (160-point k-mesh for the non-self-consistent bands) on 8 vCPUs (Intel Xeon).", "Together these used 2.8 vCPU-hours."]}}